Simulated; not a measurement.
{"formula": "Ti", "space_group": "P6_3/mmc", "property": "the elastic constants, and the bulk, shear and Young's moduli", "method": {"name": "small strains, starting from the crystal as relaxed in AM05", "program": "VASP 6.6.1", "run_in": "AM05", "as_run": ["VASP strained the relaxed crystal, in AM05."], "in_general": "The cell is strained slightly along each independent direction, its atoms are relaxed, and the elastic constants are read from the stresses, in the ground state's own method and magnetic order. The moduli are Hill's means for a dense polycrystal at 0 K. They say how a perfect crystal gives at first, and nothing of when it yields or breaks. Our DFT code, VASP or ABINIT gives the forces and stresses, and our own scripts fit the constants to them. Outside our DFT code they also relax the atoms, and they correct VASP's stress for its cutoff."}, "notes": ["VASP strained the relaxed crystal, in AM05."], "structure": {"cell": {"a": 2.902, "c": 4.594}, "sites": [["Ti", "2c", "1/3", "2/3", 0.25]], "relaxed_in": "AM05", "starting_structure": "a measured one from the Crystallography Open Database"}, "values": {"bulk_modulus_in_GPa": 118, "shear_modulus_in_GPa": 47, "Young's_modulus_in_GPa": 125}, "notes_on_the_results": {"notes": ["Elastic constants in GPa (atoms relaxed under strains of about 2%, x along a and y in the plane of a and b): C₁₁ = 184, C₁₂ = 87.8, C₁₃ = 81.4, C₃₃ = 198, C₄₄ = 42.5.", "A polycrystal, by Hill's mean: bulk modulus 118 GPa, shear modulus 47.3 GPa, Young's modulus 125 GPa, Poisson's ratio 0.32."]}, "run_times": {"this_calculation": ["The learned potential PET-OMat, finite-difference Hessian to precondition DFT's relaxation, 4 runs (2 atoms): 1 to 9 s each on 4 vCPUs (Intel Xeon), summing to 20 s.", "VASP, AM05 relaxation in a fixed cell for the elastic constants, 4 runs (2 atoms, 14,112 k-points): from 33 s (1 step) to 11 min (4 steps) on 16 vCPUs, summing to 22 min.", "Together these used 5.8 vCPU-hours."]}}